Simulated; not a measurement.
{"formula": "KEu(SeO4)2", "space_group": "P-1", "property": "magnetic ordering temperature, exchange couplings and magnons", "method": {"name": "r²SCAN+U (U = 5.4 eV on Eu) linear response, with a classical Monte Carlo", "program": "The DFT code and UppASD 6.0.2", "known_error": "Our tests had too few crystals with such spins to give its error."}, "notes": ["These values belong to the calculated collinear order, which may well not be the real one, and another order would have others.", "The spins are turned slightly, with all the electrons free to relax, and the energy is mapped on E = −Σ J e·e over pairs of unit vectors, so a positive J favours parallel spins.", "The response is on a k-mesh of 60 points, with 252 empty bands and a smearing of 0.05 eV.", "The Curie–Weiss temperature is much rougher than an ordering temperature, and can have the wrong sign where couplings compete.", "With the same couplings, quantum spins S would have mean-field and Curie–Weiss temperatures (S + 1)/S times as large as these classical ones.", "The model leaves out the spins' dipolar energy, which matters where they order at a few kelvin.", "With a U the couplings and magnons may still be too strong. Classical spins order too low, which can hide that in the temperature.", "The remaining notes are on the crystal's structure and ground state.", "r²SCAN puts Eu's filled 4f levels too high, which narrows the gap of a compound of divalent Eu or closes it, and its volume can be 5% too small. It also binds trivalent Eu too weakly, by about 0.6 eV for each Eu atom beyond its usual error, in our test against measurement.", "Beside the open 4f shell of trivalent Ce, Eu or Yb, the gap in r²SCAN usually opens at the 4f levels, and was 4 to 8 times too narrow in our tests on five oxides.", "r²SCAN can choose the wrong magnetic order, or give one to a crystal that really has none."], "caution": "Some of these results are doubtful; see the notes after them.", "values": {"curie_temperature_K": null}, "structure": {"cell": {"a": 5.758, "b": 7.042, "c": 8.798, "alpha": 95.02, "beta": 91.84, "gamma": 88.89}, "sites": [["K", "2i", 0.2471, 0.3531, 0.3054], ["Eu", "2i", 0.2077, 0.2046, 0.7776], ["Se", "2i", 0.2587, 0.8342, 0.4332], ["Se", "2i", 0.2742, 0.7175, 0.9498], ["O", "2i", 0.0298, 0.6939, 0.4342], ["O", "2i", 0.1148, 0.657, 0.0892], ["O", "2i", 0.1776, 0.9832, 0.3081], ["O", "2i", 0.195, 0.9317, 0.9094], ["O", "2i", 0.239, 0.5662, 0.7981], ["O", "2i", 0.3209, 0.934, 0.6041], ["O", "2i", 0.4484, 0.2827, 0.9965], ["O", "2i", 0.4829, 0.6982, 0.3773]], "relaxed_in": "r²SCAN", "starting_structure": "a guess, made by putting other elements into another crystal's structure, and relaxing or resizing it with learned potentials"}, "ground_state": {"method": "r²SCAN", "program": "dft", "energy_above_hull_meV_per_atom": 0, "magnetic_order": "ferromagnetic", "kind_of_order_is_decided_in_this_method": false}, "notes_on_the_results": {"notes": ["None of the figures below is given as a value, since its Eu has the moment of the trivalent ion, whose real orbital moment cancels its spin, so that the real crystal may lack the model's spins on Eu.", "In this calculation it is an insulator. Its spins are Eu 6.00 μB, with what they induce around them.", "The chief couplings in meV, each with the first atom's number of such neighbours: Eu–Eu +0.03 (1 at 5.67 Å), +0.02 (2 at 5.98 Å), +0.01 (1 at 6.39 Å), −0.02 (1 at 6.46 Å).", "All of one atom's couplings add up to: Eu +0.08 meV. The model fades them out between 7 and 14 Å, and each sum is of the faded ones, though the chief couplings are given whole.", "Cooled in UppASD, the model ends in another collinear order, 0.02 meV per spin below this order. That gain is 36.3% of the cooled state's energy. In that state the Eu–Eu pairs at 5.91 Å that are parallel in this order have a mean cosine of −1.00, and the Eu–Eu pairs at 6.46 Å that are parallel in this order have a mean cosine of −1.00.", "In a classical Monte Carlo (UppASD) the cooled state orders at 0.33 K, against 0.46 K in mean field. That state isn't the collinear order that was calculated. Couplings from small turns may not hold so far from the calculated order, so they suggest only that turning some spins would lower it. The Curie–Weiss temperature is +0.29 K for these classical spins.", "In our tests this response put near neighbours' couplings up to about 4 meV too far in favour of the order that it started from. With couplings as weak as these, that can decide whether the order is stable, and raise its temperature and its magnons' energies and speeds.", "The remaining notes are on the crystal's structure and ground state.", "Its Eu has a moment of about 6 μB, which marks it as trivalent, or nearly so. The real trivalent ion has no moment in its ground state, since its orbital moment, which is left out here, cancels its spin. r²SCAN also puts its one empty majority-spin 4f level at or just above the Fermi level, which closes any real gap or makes it far too narrow.", "The magnetic order is undecided, since the lowest states are too close to rank with confidence."]}, "run_times": {"this_property": ["r²SCAN+U single point (24 atoms, 48 k-points, spin-polarised, light settings): 24 s on 16 vCPUs (Intel Xeon).", "r²SCAN+U single point with exchange couplings (24 atoms, 60 k-points, spin-polarised): 15 min on 16 vCPUs (Intel Xeon).", "UppASD, classical Heisenberg Monte Carlo temperature scan with the model's ground state (2 spins and 63 couplings per cell, supercells of some thousands of spins): 28 s on 16 vCPUs (AMD EPYC).", "Together these used 4.1 vCPU-hours."]}}